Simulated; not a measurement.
{"material": "amorphous Si₁O₀.₄₄N₁.₀₄ on Si", "family": "amorphous insulators on silicon, germanium and other cubic channels", "design": {"channel": "Si", "host": "Si", "guest": null, "share": 0.4, "nitrogen": 0.7}, "what": "one periodic stack of amorphous Si₁O₀.₄₄N₁.₀₄ and Si(001), with two interfaces", "formula": "N70O29Si147", "method": "A stack is periodic, with two abrupt interfaces on Si(001), and has no native oxide, interlayer, hydrogen or fixed charge. The insulator has just enough extra anions to take the electrons of the faces' cut bonds. The insulator was melted and quenched between the faces by the learned potential PET-MAD, with every mass set to 25 u, under restraints that keep the channel whole, its back bonds free of anions, the anions apart and the film unpolarised. Then r²SCAN relaxed it for up to about eight steps at one k-point, with the channel's inner planes held, and lined up the two sides by the potentials at their atoms. The insulator's edges are medians over 5 cells of the glass alone, which PET-MAD quenched and r²SCAN relaxed. They are from PBE0 with 1/ε∞ of exact exchange, in one snapshot of PET-MAD's zero-point and 300 K vibrations. The channel's edges are HSE06's at r²SCAN's lattice, with the valence edge raised as spin–orbit coupling raises r²SCAN's. The code is our DFT code, but for the channel's lattice and spin–orbit shift and the glass's ε∞, which are VASP's.", "check_against_measurements": {"summary": "This method failed its check, against internal photoemission from one group on 12 channels and photoemission from seven groups on silicon. Between channels, a change in the insulator's conduction edge over the channel's valence edge was 0.68 eV off (root mean square), where 0.5 was allowed and predicting no change gives 0.70. A change of insulator was 0.69 eV off for electrons, against 0.64, and 0.87 for holes, against 0.92. Without silica, both were about twice as far off as predicting no change. Against internal photoemission, the conduction edges of insulators other than silica lay 0.5 eV too low on silicon, on average, and 0.5 eV too high on germanium. Barriers for holes were 0.7 eV too high on average, and Al₂O₃'s and HfO₂'s on silicon 0.9 to 2.3 eV too high. Nine of the alloy channels weren't compared, SiGe among them. The channel's gap, which the barrier for electrons subtracts, is unchecked, as are the density, the permittivity and the bonds.", "properties": {}}, "caveats": ["The potential feels no long-range field, and it sets where the ions near the interface end up, and so the interface's dipole. Melting eight pairs again in r²SCAN moved their mean barriers by up to 0.7 eV, and the standard errors leave that out.", "A stack has a gap if r²SCAN gives it over 0.3 eV at its one k-point. The others are averaged in, and the mean is unsound if they are the majority.", "By our own rule, a cell is partly crystallised if its cations' strongest Bragg peak is over half a perfect crystal's. Glassy ones have 0.15 to 0.4 of it, and some lie between.", "The hybrid's gaps of these glasses can miss those of real films by about 2 eV either way. Silica's is 9.9 eV against a measured 8.9 (Afanas'ev and Stesmans, 2000)."], "against_photoemission": "This very pair wasn't compared. In the check's Si₀.₅₇Hf₀.₄₃O₁.₂₆N₀.₄₉ on Si, the insulator's conduction edge over the channel's valence edge is 0.38 eV above one group's measured value, and the barrier for holes is 0.60 eV above one group's measured value. Nitrogen moves the valence edge, and this design may miss by another amount.", "this_stack": {"electron_barrier_ev": 2.392, "hole_barrier_ev": 2.279, "r2scan_gap_at_one_k_point_ev": 1.052}, "mean_of_all_stacks": {"electron_barrier_ev": null, "hole_barrier_ev": null, "percent_with_a_gap": 20.0}, "partly_crystallised": false, "strongest_bragg_peak_of_the_cations": 0.184, "mean_atom_of_the_channel_faces": {"bonds_to_insulator_anions": 1.938, "bonds_to_insulator_cations": 0.188, "bonds_along_the_face": 0.0, "share_with_under_four_bonds": 0.062}, "largest_force_left_ev_angstrom": 0.072, "quench_ps": 13.8, "structure_from_learned_potential": {"lattice_angstrom": [[10.88, 0.0, 0.0], [0.0, 10.88, 0.0], [0.0, 0.0, 31.733]], "sites_fractional": [["Si", 0.9794, 0.0009, 0.4334], ["Si", 0.2613, 0.2815, 0.4327], ["Si", 0.0406, 0.5233, 0.4245], ["Si", 0.2395, 0.7364, 0.4361], ["Si", 0.5294, 0.0353, 0.4331], ["Si", 0.7339, 0.2279, 0.416], ["Si", 0.4675, 0.4801, 0.4301], ["Si", 0.7764, 0.7836, 0.4342], ["Si", 0.1351, 0.3784, 0.382], ["Si", 0.3756, 0.133, 0.3913], ["Si", 0.1292, 0.8834, 0.3935], ["Si", 0.374, 0.6319, 0.388], ["Si", 0.6131, 0.3787, 0.3846], ["Si", 0.8794, 0.1177, 0.3798], ["Si", 0.6246, 0.8787, 0.3904], ["Si", 0.8804, 0.6337, 0.39], ["Si", 0.0037, 0.2526, 0.3418], ["Si", 0.2514, 0.0042, 0.3471], ["Si", 0.0051, 0.7573, 0.3456], ["Si", 0.2573, 0.5067, 0.3416], ["Si", 0.4958, 0.2485, 0.3426], ["Si", 0.7475, 0.9929, 0.3419], ["Si", 0.503, 0.7526, 0.3453], ["Si", 0.7509, 0.5058, 0.3456], ["Si", 0.125, 0.125, 0.3], ["Si", 0.375, 0.375, 0.3], ["Si", 0.125, 0.625, 0.3], ["Si", 0.375, 0.875, 0.3], ["Si", 0.625, 0.125, 0.3], ["Si", 0.875, 0.375, 0.3], ["Si", 0.625, 0.625, 0.3], ["Si", 0.875, 0.875, 0.3], ["Si", 0.0, 0.0, 0.2571], ["Si", 0.25, 0.25, 0.2571], ["Si", 0.0, 0.5, 0.2571], ["Si", 0.25, 0.75, 0.2571], ["Si", 0.5, 0.0, 0.2571], ["Si", 0.75, 0.25, 0.2571], ["Si", 0.5, 0.5, 0.2571], ["Si", 0.75, 0.75, 0.2571], ["Si", 0.125, 0.375, 0.2143], ["Si", 0.375, 0.125, 0.2143], ["Si", 0.125, 0.875, 0.2143], ["Si", 0.375, 0.625, 0.2143], ["Si", 0.625, 0.375, 0.2143], ["Si", 0.875, 0.125, 0.2143], ["Si", 0.625, 0.875, 0.2143], ["Si", 0.875, 0.625, 0.2143], ["Si", 0.0, 0.25, 0.1714], ["Si", 0.25, 0.0, 0.1714], ["Si", 0.0, 0.75, 0.1714], ["Si", 0.25, 0.5, 0.1714], ["Si", 0.5, 0.25, 0.1714], ["Si", 0.75, 0.0, 0.1714], ["Si", 0.5, 0.75, 0.1714], ["Si", 0.75, 0.5, 0.1714], ["Si", 0.125, 0.125, 0.1286], ["Si", 0.375, 0.375, 0.1286], ["Si", 0.125, 0.625, 0.1286], ["Si", 0.375, 0.875, 0.1286], ["Si", 0.625, 0.125, 0.1286], ["Si", 0.875, 0.375, 0.1286], ["Si", 0.625, 0.625, 0.1286], ["Si", 0.875, 0.875, 0.1286], ["Si", 0.9996, 0.992, 0.0841], ["Si", 0.2593, 0.2411, 0.0894], ["Si", 0.9946, 0.5053, 0.0864], ["Si", 0.2536, 0.7502, 0.0856], ["Si", 0.5055, 1.0, 0.08], ["Si", 0.7415, 0.2559, 0.085], ["Si", 0.4981, 0.502, 0.085], ["Si", 0.7513, 0.754, 0.0826], ["Si", 0.1351, 0.375, 0.0546], ["Si", 0.3688, 0.1291, 0.0391], ["Si", 0.1306, 0.8625, 0.0394], ["Si", 0.3772, 0.6288, 0.041], ["Si", 0.6079, 0.3719, 0.038], ["Si", 0.8737, 0.1316, 0.0463], ["Si", 0.6414, 0.8798, 0.0332], ["Si", 0.8888, 0.6378, 0.0381], ["Si", 0.0311, 0.2396, 0.0126], ["Si", 0.2193, 0.0227, 0.9983], ["Si", 0.064, 0.703, 0.9887], ["Si", 0.2405, 0.49, 0.0064], ["Si", 0.4369, 0.2891, 0.9919], ["Si", 0.7776, 0.0259, 0.9907], ["Si", 0.523, 0.7268, 0.995], ["Si", 0.7273, 0.5274, 0.0071], ["N", 0.7716, 0.3886, 0.6012], ["N", 0.722, 0.0035, 0.5346], ["Si", 0.1417, 0.1173, 0.5054], ["N", 0.3172, 0.8067, 0.8869], ["N", 0.4996, 0.2373, 0.9471], ["Si", 0.7645, 0.5776, 0.7853], ["Si", 0.0874, 0.4308, 0.7201], ["Si", 0.0381, 0.731, 0.7948], ["O", 0.5957, 0.0539, 0.7313], ["N", 0.8947, 0.6562, 0.8055], ["Si", 0.1741, 0.9513, 0.7445], ["Si", 0.3334, 0.329, 0.831], ["Si", 0.2417, 0.9149, 0.6702], ["Si", 0.8268, 0.0054, 0.577], ["Si", 0.0592, 0.5252, 0.554], ["N", 0.9286, 0.6198, 0.5357], ["N", 0.1766, 0.295, 0.8255], ["Si", 0.5907, 0.1613, 0.8259], ["N", 0.8168, 0.4318, 0.7709], ["Si", 0.7989, 0.6118, 0.505], ["Si", 0.3313, 0.0766, 0.8034], ["N", 0.334, 0.9518, 0.6266], ["Si", 0.0638, 0.3048, 0.8691], ["O", 0.9682, 0.8902, 0.8836], ["Si", 0.9055, 0.9197, 0.7413], ["N", 0.9291, 0.072, 0.7317], ["Si", 0.4762, 0.2902, 0.5686], ["Si", 0.3609, 0.9128, 0.5021], ["N", 0.4473, 0.8951, 0.5481], ["N", 0.1227, 0.4053, 0.9082], ["Si", 0.3272, 0.5345, 0.6893], ["O", 0.6707, 0.0724, 0.9587], ["O", 0.7176, 0.4138, 0.6853], ["O", 0.1395, 0.1514, 0.5558], ["Si", 0.5961, 0.122, 0.6866], ["N", 0.6464, 0.7807, 0.6688], ["Si", 0.2005, 0.2725, 0.5795], ["Si", 0.0446, 0.1433, 0.7025], ["Si", 0.4071, 0.2965, 0.6537], ["N", 0.1333, 0.7953, 0.8353], ["N", 0.1917, 0.0803, 0.7786], ["Si", 0.861, 0.6428, 0.913], ["N", 0.0004, 0.0579, 0.486], ["Si", 0.6549, 0.4159, 0.6384], ["N", 0.0432, 0.85, 0.7572], ["N", 0.1441, 0.0194, 0.6952], ["Si", 0.1913, 0.6852, 0.6182], ["Si", 0.6331, 0.9559, 0.7695], ["Si", 0.8418, 0.1271, 0.6429], ["N", 0.5886, 0.1854, 0.8783], ["Si", 0.0687, 0.7753, 0.8854], ["N", 0.3502, 0.4003, 0.4566], ["Si", 0.9046, 0.3068, 0.5785], ["N", 0.4865, 0.6341, 0.8665], ["Si", 0.4161, 0.7694, 0.7391], ["O", 0.8327, 0.771, 0.9398], ["O", 0.559, 0.5342, 0.4663], ["N", 0.0569, 0.3734, 0.5771], ["O", 0.6005, 0.5564, 0.637], ["N", 0.8739, 0.1555, 0.5893], ["O", 0.2995, 0.5701, 0.9185], ["N", 0.9624, 0.4834, 0.7003], ["O", 0.6873, 0.5558, 0.5365], ["Si", 0.8172, 0.4771, 0.717], ["O", 0.8341, 0.2749, 0.4502], ["N", 0.8671, 0.9011, 0.4537], ["N", 0.2614, 0.7443, 0.5743], ["O", 0.2435, 0.0072, 0.4998], ["N", 0.1087, 0.5814, 0.8018], ["N", 0.4511, 0.7599, 0.9482], ["O", 0.6293, 0.6192, 0.9846], ["Si", 0.1079, 0.2173, 0.7838], ["Si", 0.3833, 0.8916, 0.9276], ["N", 0.8486, 0.3491, 0.5293], ["Si", 0.9846, 0.5513, 0.8361], ["Si", 0.268, 0.3899, 0.5046], ["N", 0.423, 0.2017, 0.8114], ["O", 0.5838, 0.0172, 0.8124], ["Si", 0.2959, 0.6561, 0.5289], ["N", 0.1893, 0.5302, 0.5233], ["Si", 0.2776, 0.4212, 0.9197], ["N", 0.1146, 0.1311, 0.9826], ["N", 0.0683, 0.7917, 0.9432], ["N", 0.325, 0.33, 0.5507], ["N", 0.5222, 0.3398, 0.6183], ["O", 0.743, 0.638, 0.8835], ["N", 0.6279, 0.5637, 0.8128], ["Si", 0.8534, 0.3231, 0.8073], ["N", 0.8135, 0.9717, 0.63], ["Si", 0.6887, 0.7526, 0.7188], ["N", 0.8466, 0.7242, 0.6171], ["N", 0.4568, 0.1433, 0.6665], ["N", 0.104, 0.2742, 0.7312], ["N", 0.4878, 0.1251, 0.5714], ["N", 0.9038, 0.0187, 0.9559], ["Si", 0.2889, 0.8198, 0.8334], ["N", 0.2888, 0.2227, 0.622], ["N", 0.9659, 0.302, 0.9677], ["N", 0.4884, 0.9969, 0.4831], ["O", 0.6402, 0.1349, 0.4404], ["Si", 0.4685, 0.5883, 0.815], ["N", 0.9566, 0.203, 0.7989], ["O", 0.0642, 0.636, 0.5934], ["N", 0.1907, 0.2536, 0.4813], ["O", 0.826, 0.8383, 0.7054], ["O", 0.9747, 0.1841, 0.66], ["Si", 0.2509, 0.5575, 0.7807], ["N", 0.3684, 0.3454, 0.8836], ["Si", 0.5393, 0.5152, 0.5167], ["N", 0.388, 0.398, 0.6899], ["N", 0.942, 0.4013, 0.8457], ["N", 0.3215, 0.3901, 0.9729], ["Si", 0.0034, 0.1538, 0.9414], ["O", 0.1331, 0.63, 0.4418], ["N", 0.2993, 0.7697, 0.4861], ["Si", 0.3926, 0.0966, 0.6181], ["Si", 0.5358, 0.6781, 0.6545], ["Si", 0.5222, 0.3192, 0.9002], ["Si", 0.5662, 0.1104, 0.9252], ["O", 0.8004, 0.5071, 0.469], ["Si", 0.0189, 0.4427, 0.9489], ["Si", 0.7168, 0.4033, 0.5518], ["O", 0.8857, 0.5232, 0.944], ["Si", 0.5546, 0.0132, 0.5351], ["Si", 0.7862, 0.8267, 0.6478], ["N", 0.7194, 0.1768, 0.6676], ["N", 0.2127, 0.528, 0.7289], ["N", 0.3619, 0.4688, 0.8058], ["Si", 0.9353, 0.8824, 0.9337], ["O", 0.1641, 0.7968, 0.6511], ["N", 0.7912, 0.9552, 0.7779], ["N", 0.5744, 0.3647, 0.5341], ["N", 0.7307, 0.2092, 0.8027], ["O", 0.4679, 0.7435, 0.6163], ["O", 0.014, 0.4349, 0.4665], ["Si", 0.88, 0.3835, 0.479], ["O", 0.7408, 0.7299, 0.4823], ["N", 0.3586, 0.6919, 0.7876], ["O", 0.2532, 0.5739, 0.6444], ["N", 0.7427, 0.6175, 0.7336], ["O", 0.486, 0.9896, 0.9145], ["Si", 0.3932, 0.6767, 0.9056], ["N", 0.4342, 0.6594, 0.6985], ["N", 0.9937, 0.6366, 0.8825], ["N", 0.5751, 0.8172, 0.7518], ["N", 0.3009, 0.8727, 0.722], ["Si", 0.8435, 0.1105, 0.7788], ["Si", 0.6259, 0.5567, 0.8696], ["Si", 0.3806, 0.8361, 0.5912], ["N", 0.0263, 0.1718, 0.891], ["Si", 0.8775, 0.9567, 0.5042], ["N", 0.3602, 0.9337, 0.8112], ["N", 0.6186, 0.4329, 0.8981], ["N", 0.1092, 0.5483, 0.9803], ["Si", 0.9266, 0.7375, 0.5743], ["N", 0.9201, 0.887, 0.5517], ["N", 0.4261, 0.5858, 0.5361], ["O", 0.2857, 0.9618, 0.957]]}, "structure_after_r2scan": {"lattice_angstrom": [[10.88, 0.0, 0.0], [0.0, 10.88, 0.0], [0.0, 0.0, 31.733]], "sites_fractional": [["Si", 0.9757, 0.9991, 0.4328], ["Si", 0.2581, 0.2775, 0.4319], ["Si", 0.0367, 0.5205, 0.4239], ["Si", 0.2348, 0.7326, 0.4352], ["Si", 0.5265, 0.0313, 0.432], ["Si", 0.7297, 0.2245, 0.4157], ["Si", 0.4643, 0.478, 0.4294], ["Si", 0.773, 0.7805, 0.4334], ["Si", 0.1322, 0.3754, 0.3819], ["Si", 0.3731, 0.1302, 0.391], ["Si", 0.1271, 0.8831, 0.3935], ["Si", 0.3712, 0.6297, 0.3878], ["Si", 0.6108, 0.3766, 0.3849], ["Si", 0.8768, 0.1168, 0.3796], ["Si", 0.6218, 0.8752, 0.39], ["Si", 0.8773, 0.6314, 0.3897], ["Si", 0.0014, 0.2509, 0.3414], ["Si", 0.25, 0.0023, 0.3462], ["Si", 0.0035, 0.7554, 0.3455], ["Si", 0.255, 0.5041, 0.3414], ["Si", 0.4946, 0.2469, 0.3424], ["Si", 0.7457, 0.9908, 0.3416], ["Si", 0.5004, 0.7504, 0.3446], ["Si", 0.7489, 0.5036, 0.3452], ["Si", 0.125, 0.125, 0.3], ["Si", 0.375, 0.375, 0.3], ["Si", 0.125, 0.625, 0.3], ["Si", 0.375, 0.875, 0.3], ["Si", 0.625, 0.125, 0.3], ["Si", 0.875, 0.375, 0.3], ["Si", 0.625, 0.625, 0.3], ["Si", 0.875, 0.875, 0.3], ["Si", 0.0, 0.0, 0.2571], ["Si", 0.25, 0.25, 0.2571], ["Si", 0.0, 0.5, 0.2571], ["Si", 0.25, 0.75, 0.2571], ["Si", 0.5, 0.0, 0.2571], ["Si", 0.75, 0.25, 0.2571], ["Si", 0.5, 0.5, 0.2571], ["Si", 0.75, 0.75, 0.2571], ["Si", 0.125, 0.375, 0.2143], ["Si", 0.375, 0.125, 0.2143], ["Si", 0.125, 0.875, 0.2143], ["Si", 0.375, 0.625, 0.2143], ["Si", 0.625, 0.375, 0.2143], ["Si", 0.875, 0.125, 0.2143], ["Si", 0.625, 0.875, 0.2143], ["Si", 0.875, 0.625, 0.2143], ["Si", 0.0, 0.25, 0.1714], ["Si", 0.25, 0.0, 0.1714], ["Si", 0.0, 0.75, 0.1714], ["Si", 0.25, 0.5, 0.1714], ["Si", 0.5, 0.25, 0.1714], ["Si", 0.75, 0.0, 0.1714], ["Si", 0.5, 0.75, 0.1714], ["Si", 0.75, 0.5, 0.1714], ["Si", 0.125, 0.125, 0.1286], ["Si", 0.375, 0.375, 0.1286], ["Si", 0.125, 0.625, 0.1286], ["Si", 0.375, 0.875, 0.1286], ["Si", 0.625, 0.125, 0.1286], ["Si", 0.875, 0.375, 0.1286], ["Si", 0.625, 0.625, 0.1286], ["Si", 0.875, 0.875, 0.1286], ["Si", 0.9987, 0.9915, 0.0838], ["Si", 0.2584, 0.2412, 0.0895], ["Si", 0.9953, 0.5046, 0.0865], ["Si", 0.253, 0.7504, 0.0855], ["Si", 0.5061, 0.0003, 0.0803], ["Si", 0.7415, 0.2547, 0.0851], ["Si", 0.497, 0.5026, 0.0851], ["Si", 0.7518, 0.7527, 0.0822], ["Si", 0.1346, 0.3742, 0.0542], ["Si", 0.3676, 0.1274, 0.0393], ["Si", 0.1292, 0.8613, 0.0389], ["Si", 0.3746, 0.6278, 0.0409], ["Si", 0.6032, 0.3673, 0.0385], ["Si", 0.8733, 0.1314, 0.0458], ["Si", 0.6411, 0.8806, 0.0331], ["Si", 0.889, 0.6344, 0.0373], ["Si", 0.0311, 0.2385, 0.0123], ["Si", 0.2194, 0.0205, 0.9984], ["Si", 0.0609, 0.7014, 0.9885], ["Si", 0.2396, 0.4884, 0.0059], ["Si", 0.434, 0.2855, 0.9915], ["Si", 0.7778, 0.0242, 0.9902], ["Si", 0.5205, 0.7268, 0.9955], ["Si", 0.7177, 0.5289, 0.0117], ["N", 0.7659, 0.3847, 0.6005], ["N", 0.7165, 0.9989, 0.5337], ["Si", 0.1383, 0.1132, 0.5047], ["N", 0.3173, 0.8058, 0.8864], ["N", 0.4976, 0.2331, 0.9468], ["Si", 0.7606, 0.5715, 0.7847], ["Si", 0.0837, 0.4238, 0.7191], ["Si", 0.0351, 0.7246, 0.7941], ["O", 0.5774, 0.0491, 0.7341], ["N", 0.892, 0.6489, 0.8042], ["Si", 0.1714, 0.9449, 0.744], ["Si", 0.331, 0.3231, 0.8307], ["Si", 0.2381, 0.909, 0.6695], ["Si", 0.8194, 0.0006, 0.5765], ["Si", 0.0543, 0.5199, 0.5535], ["N", 0.9239, 0.6163, 0.535], ["N", 0.1741, 0.2892, 0.8247], ["Si", 0.5882, 0.1541, 0.826], ["N", 0.8111, 0.4249, 0.7702], ["Si", 0.7948, 0.6075, 0.5039], ["Si", 0.3297, 0.0706, 0.8023], ["N", 0.3292, 0.9468, 0.6257], ["Si", 0.0627, 0.301, 0.8688], ["O", 0.9675, 0.888, 0.8825], ["Si", 0.9025, 0.9125, 0.7404], ["N", 0.9301, 0.0643, 0.7322], ["Si", 0.4718, 0.2856, 0.5675], ["Si", 0.3565, 0.908, 0.501], ["N", 0.4419, 0.8913, 0.5472], ["N", 0.1212, 0.4039, 0.9072], ["Si", 0.3229, 0.5289, 0.6885], ["O", 0.6715, 0.07, 0.9579], ["O", 0.7116, 0.4069, 0.6841], ["O", 0.1358, 0.1464, 0.5552], ["Si", 0.5884, 0.1143, 0.6887], ["N", 0.6423, 0.7744, 0.6683], ["Si", 0.1964, 0.2676, 0.5788], ["Si", 0.0417, 0.1363, 0.7019], ["Si", 0.4029, 0.2908, 0.6528], ["N", 0.1326, 0.7893, 0.8346], ["N", 0.1901, 0.0743, 0.7779], ["Si", 0.8596, 0.6392, 0.9122], ["N", 0.9969, 0.0531, 0.4858], ["Si", 0.6488, 0.4123, 0.6372], ["N", 0.0399, 0.8432, 0.7565], ["N", 0.1414, 0.013, 0.6947], ["Si", 0.187, 0.6793, 0.6175], ["Si", 0.6265, 0.9488, 0.7702], ["Si", 0.8344, 0.1197, 0.6432], ["N", 0.5869, 0.1832, 0.878], ["Si", 0.0665, 0.7714, 0.8844], ["N", 0.3471, 0.3967, 0.4556], ["Si", 0.8988, 0.3022, 0.5782], ["N", 0.483, 0.6303, 0.8659], ["Si", 0.4124, 0.7629, 0.7384], ["O", 0.8319, 0.7685, 0.9386], ["O", 0.5547, 0.5324, 0.4659], ["N", 0.0522, 0.368, 0.5769], ["O", 0.5947, 0.5524, 0.6357], ["N", 0.8635, 0.1516, 0.5896], ["O", 0.2978, 0.5678, 0.918], ["N", 0.9571, 0.4742, 0.6999], ["O", 0.6831, 0.5523, 0.5358], ["Si", 0.8114, 0.4691, 0.7163], ["O", 0.8292, 0.2692, 0.4506], ["N", 0.8629, 0.8989, 0.4526], ["N", 0.2568, 0.7386, 0.5736], ["O", 0.2397, 0.003, 0.4985], ["N", 0.1065, 0.5759, 0.8011], ["N", 0.4489, 0.7577, 0.9482], ["O", 0.6267, 0.619, 0.9855], ["Si", 0.1057, 0.2109, 0.783], ["Si", 0.3831, 0.8899, 0.9274], ["N", 0.8454, 0.3468, 0.5289], ["Si", 0.9823, 0.5456, 0.8356], ["Si", 0.265, 0.3867, 0.5038], ["N", 0.4213, 0.1953, 0.8115], ["O", 0.5838, 0.0085, 0.8143], ["Si", 0.2911, 0.6509, 0.5281], ["N", 0.1843, 0.5254, 0.5228], ["Si", 0.276, 0.4186, 0.919], ["N", 0.1144, 0.1287, 0.9828], ["N", 0.0674, 0.7885, 0.9422], ["N", 0.3207, 0.3252, 0.55], ["N", 0.5181, 0.3343, 0.6174], ["O", 0.7417, 0.6329, 0.8826], ["N", 0.6244, 0.5591, 0.8125], ["Si", 0.851, 0.3166, 0.8066], ["N", 0.8044, 0.966, 0.6291], ["Si", 0.6844, 0.7459, 0.7183], ["N", 0.8451, 0.7192, 0.617], ["N", 0.4536, 0.1378, 0.6653], ["N", 0.1004, 0.2671, 0.7304], ["N", 0.4823, 0.1206, 0.5703], ["N", 0.9037, 0.0153, 0.9556], ["Si", 0.287, 0.8169, 0.833], ["N", 0.285, 0.2173, 0.6212], ["N", 0.9675, 0.2993, 0.9669], ["N", 0.4842, 0.9909, 0.4819], ["O", 0.6363, 0.1315, 0.4403], ["Si", 0.4649, 0.5829, 0.8146], ["N", 0.954, 0.197, 0.7978], ["O", 0.0602, 0.63, 0.5928], ["N", 0.1889, 0.2489, 0.4807], ["O", 0.8232, 0.8315, 0.7043], ["O", 0.9692, 0.174, 0.6597], ["Si", 0.2484, 0.5512, 0.78], ["N", 0.366, 0.3411, 0.8832], ["Si", 0.5349, 0.5113, 0.5161], ["N", 0.3824, 0.3917, 0.689], ["N", 0.9395, 0.3952, 0.8449], ["N", 0.3203, 0.388, 0.9723], ["Si", 0.0038, 0.1514, 0.9413], ["O", 0.1274, 0.6279, 0.4419], ["N", 0.2945, 0.7649, 0.4854], ["Si", 0.3883, 0.0912, 0.6171], ["Si", 0.5306, 0.6736, 0.6537], ["Si", 0.5199, 0.3162, 0.9001], ["Si", 0.5657, 0.1079, 0.9249], ["O", 0.7951, 0.5019, 0.4683], ["Si", 0.018, 0.441, 0.9484], ["Si", 0.7123, 0.3996, 0.5509], ["O", 0.8867, 0.5203, 0.9428], ["Si", 0.5488, 0.0092, 0.5339], ["Si", 0.7816, 0.8207, 0.6473], ["N", 0.718, 0.1625, 0.6727], ["N", 0.2089, 0.522, 0.7282], ["N", 0.3594, 0.4627, 0.8053], ["Si", 0.9348, 0.8797, 0.9325], ["O", 0.1605, 0.7911, 0.6502], ["N", 0.7857, 0.95, 0.7759], ["N", 0.5702, 0.3608, 0.5331], ["N", 0.7289, 0.2012, 0.8027], ["O", 0.4629, 0.7407, 0.6158], ["O", 0.0094, 0.4306, 0.4654], ["Si", 0.8759, 0.3793, 0.4783], ["O", 0.7371, 0.7261, 0.4814], ["N", 0.3562, 0.6851, 0.7864], ["O", 0.2483, 0.5675, 0.6437], ["N", 0.7389, 0.6105, 0.7328], ["O", 0.4872, 0.9862, 0.9141], ["Si", 0.3913, 0.6748, 0.9055], ["N", 0.43, 0.6532, 0.6976], ["N", 0.9907, 0.6337, 0.8811], ["N", 0.5712, 0.8102, 0.7512], ["N", 0.2973, 0.8657, 0.7212], ["Si", 0.8411, 0.1035, 0.7781], ["Si", 0.6229, 0.5535, 0.8694], ["Si", 0.3753, 0.8313, 0.5901], ["N", 0.0275, 0.1677, 0.8908], ["Si", 0.8717, 0.9532, 0.5033], ["N", 0.3593, 0.9268, 0.8086], ["N", 0.6141, 0.4315, 0.8987], ["N", 0.1077, 0.5466, 0.9799], ["Si", 0.9221, 0.7337, 0.5736], ["N", 0.9129, 0.8827, 0.5509], ["N", 0.4204, 0.5792, 0.5358], ["O", 0.287, 0.9619, 0.9568]]}, "definitions": "The barrier for holes is the channel's valence edge less the insulator's, and that for electrons is the insulator's conduction edge less the channel's. By our own rule, the glass's valence edge passes over one filled level for every 20 anions, which in oxides usually puts it 0.2 to 0.7 eV under the highest, and with nitrogen can put it further. Its conduction edge passes over up to as many empty levels that are spread over fewer than ten atoms.", "notes_on_the_results": {"why_null": "Most of this design's stacks have no gap, so charge can cross their interfaces and pin the line-up. The mean barriers are left null, as are those of each stack with no gap."}, "run_times": ["r²SCAN and HSE06 on the channel's crystal in our DFT code (8 atoms): 26 s on 16 vCPUs (Intel Xeon).", "melt, quench and vibrations of the glass with PET-MAD, 6 runs (129 atoms): 2,822 to 3,154 s each on 4 vCPUs (AMD EPYC).", "r²SCAN relaxation of the glass in our DFT code, 5 runs (129 atoms): 83 to 142 s each on 16 vCPUs (AMD EPYC, Intel Xeon).", "levels of the glass in our DFT code, once with HSE06 and twice with dielectric-dependent PBE0, 5 runs (129 atoms): 141 to 441 s each on 16 vCPUs (AMD EPYC, Intel Xeon).", "r²SCAN relaxation of the glass in our DFT code, with no result: 363 s on 16 vCPUs (Intel Xeon).", "melt and quench of the insulator on the channel with PET-MAD, 10 runs (246 atoms): 837 to 1,538 s each on 16 vCPUs (AMD EPYC, Intel Xeon).", "r²SCAN relaxation of the stack in our DFT code, 10 runs (246 atoms): 117 to 325 s each on 16 vCPUs (AMD EPYC, Intel Xeon)."]}